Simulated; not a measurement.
{"defect": "a dangling bond on Ga, backed by three As", "passivant": "SH", "place": "0.8 Å into the In₀.₅Ga₀.₅As from interface 2, the lower (110) face of In₀.₅Ga₀.₅As under Al₂O₃", "stack": "Al₂O₃ on In₀.₅Ga₀.₅As(110)", "series": ["one dangling bond's passivants (at H118, a dangling bond on Ga, backed by three As) in a stack of Al₂O₃ on In₀.₅Ga₀.₅As(110), by the passivant", "SH on the dangling bonds in a stack of Al₂O₃ on In₀.₅Ga₀.₅As(110)"], "model": "The clean cell has 262 atoms and is 11.8 × 12.5 Å in the plane. It repeats 18 Å of In₀.₅Ga₀.₅As and 12 Å of amorphous Al₂O₃, with no vacuum. The cell is a periodic stack of 18 Å of In₀.₅Ga₀.₅As(110), at its own r²SCAN lattice in the plane, and 12 Å of amorphous Al₂O₃, of about 3.2 g/cm³. The alloy is ordered, with In and Ga in alternate (110) planes, and Ga in the outer ones. The channel's two faces have 8 Ga–O, 4 As–Al, 2 Ga–H and 2 As–H bonds. The film has just enough oxygen to close every shell. The learned potentials NEP89 and PET-MAD melted the film and cooled it over about 110 ps, with restraints that kept the faces' chosen bonds, the layers and a small dipole, and kept it from crystallising. It was chosen from several such quenches for a clean gap and a weak field in the channel, in r²SCAN. r²SCAN made and undid 12 defects in it, to let it settle, and relaxed its atoms and its period. A real interface has many local structures, and this is only one model. Its faces' As was allowed to bond to the film's metal but not to O, which sets a large dipole. Six As and two Ga atoms there are threefold. In HSE06 the film's bands, and probably its defects' levels with them, lie 1.5 eV lower against the channel than on a cation-terminated (001) face, and the barrier for electrons is 1.2 eV in place of 2.8. Measured barriers are nearer the latter.", "method": "Plane-wave PAW DFT in our DFT code, with waves that fade out about a cutoff of 510 eV and end at 561, the one k-point (¼, ¼, ¼) and 0.01 eV of Gaussian smearing. The meta-GGA r²SCAN and the screened hybrid HSE06 each relaxed all the atoms, at a fixed lattice. The learned potential PET-MAD, which knows no charge, relaxed 9 starts of the bare defect and 50 with the passivant, and proposed their forms. Rough neutral single points, and then the relaxed states' orbitals, suggested which charges could be stable with the Fermi level between about -1.6 and 2.1 eV on HSE06's scale below. No charge past ±4 was tried, nor past ±2 in a cell that differs from the clean one only by an O atom or an added H. r²SCAN relaxed the likeliest forms, and any that were built by rule, with the charge +1, 0 or −1 when bare and 0 with the passivant. In each charge that the passivated one held, it also relaxed any new form among the lowest two that another learned potential found from those forms and 32 or more distortions. For the passivated defect that search had two rounds, whose starts and forms are counted together, repeats included. The second had more and other distortions, and handed up to twice as many forms to r²SCAN. HSE06 relaxed the lowest of them, and further starts. Each charge's lowest state was then solved again with a free spin and a search for lower electronic states. A charge counts only if it stays at the defect, and its periodic images are removed by this study's own solution of Komsa and Pasquarello's model for layered dielectrics. The single points are only of the charges that HSE06 holds. So small a cell can't show a shallow level. A layer's band edges are calculated apart, in the same functional on a k-mesh, and lined up by the potential at its inner atoms. They are the bulk material's, and lack a thin layer's confinement, though a monolayer's are those of the lone sheet. A crystal's have r²SCAN's shift from spin–orbit coupling, which nothing else has, and a glass's lie in the tails of its bands. No energy has vibrations or temperature.", "known_errors": "Against 10 measured activation energies of H₂'s reaction with dangling bonds and of the H's loss, with zero-point terms, HSE06 was 0.35 eV off on average (16% of their size). That missed our marks, but beat predicting no change between like cases. The others' mean misses were: HISS 0.36 eV (17%), r²SCAN 0.39 eV (18%). At the Si and Ge of a channel, its barriers counted from H₂ in the gas were on average 0.33 eV too low (21%), and its energies to free an H atom 0.48 eV too high (18%). Some of the measured barriers count from H₂ dissolved in the oxide, which could move that first error by 0.1 eV (6%) either way. Those are all in Si, SiGe, SiC or SiO₂, and no other material's, passivant's or step's energy was checked. r²SCAN's anharmonic X–H stretches were on average 2.6% from 12 measured ones, some of them on free surfaces. That failed our check, as it did no better between like cases than predicting no change. Against 10 measured levels of dangling bonds at Si and SiC under SiO₂, HSE06 was 0.58 eV off on average (28% of the gap). That failed our check, as it did no better between like cases than predicting no change. On Si its +1/0 levels were on average 0.31 eV too low (28%), and its 0/−1 levels 0.13 eV too high (12%). On SiC those of a C adatom over a second-layer C, which may not be the measured centre, were 2.01 eV too high (62%). Against 46 measured levels of main-group defects in bulk crystals, placed in the middle of such stacks' channels, HSE06 gave a value for 43, and was 0.13 eV off on average (7% of the gap). That missed our marks, but beat predicting no change between like cases. Against 24 measured levels of transition metals placed likewise, HSE06 was 0.18 eV off on average (13% of the gap). That passed our check. Against 9 measured levels in insulators, which are less surely assigned, HSE06 gave a value for 7, and was 0.54 eV off on average (8% of the insulator's calculated gap), mostly too low. That missed our marks, but beat predicting no change between like cases. Against 36 measured valence offsets at insulators, HSE06 was 0.73 eV off on average (36% of their size), mostly too low. That missed our marks, but beat predicting no change between like cases. HSE06's isotropic hyperfine couplings were a median of 22% from 9 measured ones. That missed our marks, but beat predicting no change between like cases. This stack's HSE06 barrier for holes from In₀.₅Ga₀.₅As into amorphous Al₂O₃, as a mean over its interfaces, is 1.04 eV (39%) over one laboratory's measurement. This stack's HSE06 barrier for electrons from the valence edge of In₀.₅Ga₀.₅As into amorphous Al₂O₃, as a mean over its interfaces, is 1.63 eV (48%) under the median of 2 laboratories' measurements. A 4×4 k-mesh moved r²SCAN's formation energies of seven defects by up to 0.03 eV (about 1%) in a stack on Si that is 12 Å wide, and a Si vacancy's by 0.18 eV (about 5%) in one of 11 Å. The search for forms had one round unless the method says two, and it can miss a lower one, above all in a glass. After one round, a harder search put some charge over 0.1 eV lower in r²SCAN in 18 of 70 random defects, by 0.55 eV on average (19% of those formation energies) and up to 1.3. After two, a third round did so in 8 of 50 others, by 0.47 eV on average (23% of those formation energies) and up to 1.0. A state with fewer than two unpaired electrons had our DFT code's light search for lower electronic states, and its standard one lowered none of 180 such states. In 139 defects, VASP's r²SCAN levels on the same structures differed by 0.02 eV on average (0.8% of the first layer's HSE06 gap). In 73 cases drawn at random, a wider search from another seed found a passivated form over 0.1 eV lower in r²SCAN for 21, by up to 3.44 eV (74% of its binding energy). In 69 cases, VASP's r²SCAN binding energy on the same structures differed by 0.03 eV on average (0.5%).", "notes": ["The stack was built round an H atom at this site, so a larger passivant may have less room than one that was there as the insulator grew.", "In each charge the search preferred forms in which the passivant stays as a cap on that atom. One with other bonds can be lower.", "Bare: At a level outside the gap of In₀.₅Ga₀.₅As, one of the two charges would in time give its carrier to those bands. It stays at the defect here, since this thin cell's gap is wider or its own atoms hold it.", "With the passivant: No other charge was run, as no form had an orbital at the defect that could take one in that range. This cell can't show a shallow level.", "With the passivant: The defect may have further levels in its own layer's wider gap, since a charge whose orbital lies in the bands of In₀.₅Ga₀.₅As can't be kept on it here.", "With the passivant: In charge 0 it lies 0.3 Å into the amorphous Al₂O₃ from interface 2, the lower (110) face of In₀.₅Ga₀.₅As under Al₂O₃."], "conventions": "Edges, levels and orbitals count from each functional's own valence edge of In₀.₅Ga₀.₅As, where that layer comes nearest to the bare defect. A built-in field makes that edge vary with depth, which moves any energy that changes the charge. A binding energy is what it takes to remove the passivant, and a reaction energy is negative where passivation gives energy off. A solid element has its r²SCAN structure, a dense k-mesh, and no spin unless it's Cr, Mn, Fe, Co or Ni. An energy at an edge or at mid-gap has the Fermi level there in In₀.₅Ga₀.₅As, and each defect in its lowest held charge. Atoms keep their numbers in the clean stack, added ones follow those, and z runs across the layers. Each near atom is at its periodic image nearest the defect, so a bond may cross the cell's edge. An IAO charge is an atom's charge in our DFT code's intrinsic atomic orbitals.", "band_edges_eV": {"HSE06": {"In₀.₅Ga₀.₅As": {"valence": 0.0, "conduction": 0.52}, "amorphous Al₂O₃": {"valence": -3.28, "conduction": 2.16}}, "HISS": {"In₀.₅Ga₀.₅As": {"valence": 0.0, "conduction": 0.84}, "amorphous Al₂O₃": {"valence": -3.83, "conduction": 2.68}}, "TASK": {"In₀.₅Ga₀.₅As": {"valence": 0.0, "conduction": 0.83}, "amorphous Al₂O₃": {"valence": -2.86, "conduction": 3.26}}, "r²SCAN": {"In₀.₅Ga₀.₅As": {"valence": 0.0, "conduction": 0.19}, "amorphous Al₂O₃": {"valence": -2.64, "conduction": 1.74}}, "G₀W₀ from HSE06, in the bulk crystal, on HSE06's scale, with no like correction to the defect's levels": {"known_error": "G₀W₀'s edges aren't shown to be better than the hybrids'. It has no vertex terms or vibrations, its gap of Si is 1.41 eV, or 26% over the 1.12 measured at room temperature, and a start from r²SCAN made seven crystals' gaps 6 to 15% narrower.", "In₀.₅Ga₀.₅As": {"valence": -0.53, "conduction": 0.14}}}, "binding_energy_eV": {"against a free SH radical": {"with both in charge 0": {"HSE06": 3.92, "HISS": 4.0, "r²SCAN": 4.06}, "at the valence edge": {"HSE06": 2.69, "HISS": 2.57, "r²SCAN": 3.14}, "at mid-gap": {"HSE06": 2.95, "HISS": 2.99, "r²SCAN": 3.24}, "at the conduction edge": {"HSE06": 3.21, "HISS": 3.4, "r²SCAN": 3.34}}}, "reaction_energy_at_mid-gap_eV": {"exchanging atoms with orthorhombic S₈ and H₂ molecules": {"HSE06": -1.61, "HISS": -1.75, "r²SCAN": -1.8}}, "effect on the gap of In₀.₅Ga₀.₅As": {"bare, it has the charge +1 across the gap, as a fixed charge or an ionised donor; with the passivant, it is neutral across the gap": ["HSE06", "HISS", "r²SCAN"]}, "lowest_held_charges_as_the_Fermi_level_rises_through_that_gap": {"bare": {"HSE06": ["+1"], "HISS": ["+1"], "TASK": ["+1"], "r²SCAN": ["+1"]}, "passivated": {"HSE06": ["0"], "HISS": ["0"], "r²SCAN": ["0"]}}, "charge_transition_levels_eV": {"bare": {"+1/0": {"HSE06": 1.23, "HISS": 1.44, "TASK": 1.09, "r²SCAN": 0.91}, "0/−1": {"HSE06": 1.24, "HISS": 1.52, "TASK": 1.29, "r²SCAN": 0.99}}, "passivated": "No deep level was found."}, "agreement_of_the_functionals": {"spread_of_the_binding_energy_at_mid-gap": "0.29 eV, or 10% of HSE06's binding energy", "all_give_the_reaction_with_the_elements_one_sign": true, "all_give_one_effect_on_the_gap": true}, "bare_at_mid-gap_in_HSE06": [{"charge": "+1", "net_spin_moment_mu_B": 0, "atoms": [{"atom": "Ga5", "bonds_angstrom": {"As17": 2.429, "As6": 2.46, "As1": 2.465}, "bond_angles_degrees": [113.7, 122.4, 122.9], "iao_charge": 0.24, "iao_charge_in_the_clean_stack": 0.08}], "largest_move_of_a_host_atom_angstrom": {"within 5 Å": 0.57, "beyond": 0.07}, "included_correction_for_periodic_images_eV": 0.06}], "passivated_in_HSE06": [{"charge": "0", "net_spin_moment_mu_B": 0, "atoms": [{"atom": "S263", "bonds_angstrom": {"H264": 1.351, "Ga5": 2.439}, "bond_angles_degrees": [98.9], "iao_charge": -0.18}, {"atom": "H264", "bonds_angstrom": {"S263": 1.351}, "iao_charge": 0.12}, {"atom": "Ga5", "bonds_angstrom": {"S263": 2.439, "As17": 2.476, "As1": 2.498, "As6": 2.517}, "bond_angles_degrees": [98.7, 102.9, 105.6, 110.9, 117.1, 118.5], "iao_charge": 0.16, "iao_charge_in_the_clean_stack": 0.08}, {"atom": "O169", "bonds_angstrom": {"Al135": 1.72, "Al247": 1.832, "Al218": 1.967}, "bond_angles_degrees": [94.9, 114.2, 137.8], "iao_charge": -0.91, "iao_charge_in_the_clean_stack": -0.9}, {"atom": "Al251", "bonds_angstrom": {"O229": 1.768, "O134": 1.772, "O202": 1.793, "O261": 1.81}, "bond_angles_degrees": [85.5, 102.5, 113.7, 114.1, 115.8, 120.6], "iao_charge": 1.39, "iao_charge_in_the_clean_stack": 1.38}], "new_bonds_angstrom": {"Ga5–S263": 2.44, "O169–Al218": 1.97, "O202–Al251": 1.79, "S263–H264": 1.35}, "broken_bonds_angstrom": {"O169–Al251": 2.9}, "largest_move_of_a_host_atom_angstrom": {"within 5 Å": 0.99, "beyond": 0.46}, "included_correction_for_periodic_images_eV": -0.01, "near_atoms_angstrom": {"S263": [0.3, -0.46, -0.67], "H264": [0.94, 0.72, -0.54], "Ga5": [-1.24, -0.26, 1.21], "As17": [0.27, -0.25, 3.17], "O233": [-1.92, 0.94, -2.41], "Al255": [-0.92, -0.39, -3.08], "As6": [-2.57, 1.83, 0.78], "As1": [-2.62, -2.3, 0.78], "Al257": [-1.06, 2.51, -2.33], "Al221": [2.15, -2.73, -0.95], "O207": [0.67, -3.56, -0.72], "O117": [0.0, 3.47, -1.38], "As12": [3.18, 1.84, 0.79], "O202": [0.57, -3.54], "O261": [-1.68, -2.06, -3.0], "O195": [0.08, 1.87, -3.62], "O213": [2.92, -1.79, -2.39], "Al128": [2.24, -0.87, -3.76], "O208": [2.71, 0.88, -3.71], "Al251": [-0.29, -2.77, -3.93], "Al126": [1.76, 2.38, -3.92], "Al218": [-3.35, -2.64, -3.03], "In15": [-3.94, 1.8, 3.04], "O229": [0.48, -4.26, -3.37], "O134": [-0.47, -2.68, -5.69], "O169": [-2.96, -3.61, -4.7], "Al135": [-2.41, -5.17, -5.17], "Al247": [-4.48, -3.05, -5.56]}}], "hydrogen's_vibrations_in_r²SCAN": {"charge": "0", "stretches_with_only_that_bond's_atoms_moving_per_cm": [{"bond": "S263–H264", "length_angstrom": 1.354, "with_H": {"harmonic": 2562, "anharmonic_fundamental": 2441}, "with_D": {"harmonic": 1839, "anharmonic_fundamental": 1778}}]}, "higher_forms_with_the_passivant": {"charge 0": {"HSE06": [{"eV_higher": 0.11, "net_spin_moment_mu_B": 0, "new_bonds_angstrom": {"Ga5–S263": 2.41, "O169–Al218": 1.96, "O202–Al251": 1.79, "Al255–S263": 2.57, "S263–H264": 1.36}, "broken_bonds_angstrom": {"O169–Al251": 2.91}}], "r²SCAN": [{"eV_higher": 0.11, "net_spin_moment_mu_B": 0, "new_bonds_angstrom": {"Ga5–S263": 2.41, "O169–Al218": 1.97, "O202–Al251": 1.79, "Al255–S263": 2.57, "S263–H264": 1.37}, "broken_bonds_angstrom": {"O169–Al251": 2.91}}, {"eV_higher": 0.31, "net_spin_moment_mu_B": 0, "new_bonds_angstrom": {"Ga5–S263": 2.42, "O169–Al218": 1.97, "O202–Al251": 1.8, "Al255–S263": 2.54, "S263–H264": 1.35}, "broken_bonds_angstrom": {"O169–Al251": 2.92}}]}}, "run_times": ["r²SCAN relaxation in our DFT code, 6 runs (261 to 262 atoms): 150 to 309 s each on 16 vCPUs (AMD EPYC).", "search of the defect's forms with the learned potential PET-MAD, 3 runs (261 to 263 atoms): 148 to 558 s each on 16 vCPUs (AMD EPYC, Intel Xeon).", "r²SCAN single point with a search for lower states in our DFT code, 4 runs (261 to 262 atoms): 119 to 190 s each on 32 vCPUs (AMD EPYC).", "r²SCAN rough single points on the proposed forms in our DFT code, 5 runs (261 to 263 atoms): 98 to 267 s each on 16 vCPUs (AMD EPYC, AMD EPYC 9755, Intel Xeon 6975P-C).", "r²SCAN relaxation in our DFT code, 3 runs (261 atoms): 173 to 274 s each on 32 vCPUs (AMD EPYC).", "HSE06 relaxation in our DFT code, 4 runs (261 to 262 atoms): 20 to 40 s each on one H200.", "HSE06 single point with a search for lower states in our DFT code, 4 runs (261 to 262 atoms): 54 to 59 s each on one H200.", "HISS single point with a search for lower states in our DFT code, 3 runs (261 atoms): 71 to 73 s each on one H200.", "HISS single point with a search for lower states in our DFT code, 2 runs (262 to 263 atoms): 79 to 85 s each on one H100.", "TASK single point with a search for lower states in our DFT code, 4 runs (261 to 262 atoms): 118 to 182 s each on 32 vCPUs (AMD EPYC, Intel Xeon).", "r²SCAN relaxation in our DFT code, 7 runs (262 to 263 atoms): 15 to 22 s each on one H100.", "relaxations with a learned potential, and not DFT, 2 runs (263 atoms): 6 to 7 s each on one shared H100.", "r²SCAN single point with a search for lower states in our DFT code (263 atoms): 16 s on one H100.", "HSE06 relaxation in our DFT code, 2 runs (263 atoms): 23 to 29 s each on one H100.", "HSE06 single point with a search for lower states in our DFT code (263 atoms): 59 s on one H100.", "r²SCAN displacements of hydrogen in our DFT code (263 atoms): 1,184 s on 16 vCPUs (Intel Xeon Platinum 8259CL)."]}